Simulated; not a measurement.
{"fragment": "CH3CH(CH2)NC(CH3)NCH(CH3)CH3", "formula": "C8H16N2", "face": "Co(0001)", "about": "Part of a network of reactions for the thermal atomic layer deposition of Co on itself. The slab was cut from the crystal at rev-vdW-DF2's lattice (a = 2.478, c = 4.003 Å), and is 6.0 Å thick, with its lowest 50% of atoms held. It's a magnet in rev-vdW-DF2, with up to 1.7 μB on an atom, and the learned potentials that proposed its structures take no spin. In rev-vdW-DF2's tests of this slab with Cl, CO and an adatom, a finer k-mesh than the energies' moved an energy of adsorption by up to 0.02 eV (1.2%), a wider cell (where the site was the same) by 0.01 eV (0.7%), and more held layers by 0.02 eV (0.9%), where the percentages are of those energies' mean size. r²SCAN+rVV10 makes the clean slab a stronger magnet than rev-vdW-DF2 does (1.80 μB an atom against 1.67), and can stand apart on it: counted from CH₄ and H₂, it puts a C atom 0.67 eV higher, against at most 0.13 on the pure metals without spin.", "method": "Plane-wave PAW DFT. rev-vdW-DF2 made the structures and vibrations, from starts that learned potentials proposed, and r²SCAN+rVV10, optB88-vdW and RPBE are single points on those structures. optB88-vdW is close kin to rev-vdW-DF2, so their agreement shows little, and RPBE has no dispersion, so it binds large fragments too weakly. A star marks what is adsorbed. Each fragment is alone in its cell on a clean face, where a film that grows is crowded and rough. Energies are electronic, with no zero-point energy unless they say so. The slab is Co100, with its lowest 50 atoms held, in a cell of 1.33 nm² by 22.5 Å, with a dipole correction. Its k-mesh is 2×2 shifted for structures and 2×2 shifted for energies, which are extrapolated from a Gaussian smearing of 0.2 eV. Each energy had a search for lower electronic states. rev-vdW-DF2's also tested for a magnet, and the other methods have spin only where it found one. Free molecules and solids were relaxed in rev-vdW-DF2 too, in cells and meshes of their own, and each method has one cutoff for them and the slab. Atoms count as bonded within 1.22 times the sum of their covalent radii plus 0.1 Å, and hollows of different stacking aren't told apart. Wavenumbers are with the slab held still, so by the reduced mass the stretch of a bond to one of its atoms is too low, by up to about half where that atom is much the lighter.", "search": "The learned potential PET-MAD relaxed 112 starts, which were made by docking it at random sites. It then tried 96 changes to the lowest. Another learned potential relaxed 144 more starts. DFT relaxed 4 of the proposed structures.", "known_errors": ["Against 9 binding energies of H, O and small molecules on Ru, Rh and Ir, derived from measurements, the mean absolute error was 0.33 eV (29% of the mean size) in rev-vdW-DF2, 0.49 (43%) in r²SCAN+rVV10, 0.33 (29%) in optB88-vdW and 0.29 (25%) in RPBE. In rev-vdW-DF2, all of them were too strong. RPBE's error is mostly that of NH₃ and two alkanes, which it binds too weakly or not at all. In rev-vdW-DF2, 7 differences between them of over 0.2 eV (0.61 on average) were 25% off, and 100% had the right sign. So rev-vdW-DF2 missed our pass mark (0.2 eV and 25%, with differences under 50% off and 85% right in sign). Trends between faces are barely tested. No measured case had a halogen, a precursor or a large ligand, or was on Mo or a compound.", "A random 75 early fragments were searched again, about three times as hard and from another seed. In rev-vdW-DF2 that found a state over 0.1 eV lower (3% of a mean formation energy) in 6 of them, by at most 0.8 eV. The larger ones among them had had about 50 to 65 starts on PET-MAD, where later ones have 112."], "first_starts_that_became_something_else_on_PET-MAD": {"CH3CH(CH3)NC(CH3)NC(CH2)CH3* + H*": 10, "cyclo[CH(CH3)CH2N(C(CH3)(NCH(CH3)2))]*": 3, "CH3CH(C)NC(CH3)NCH(CH3)CH3* + 2 H*": 1, "CH3CH(CH2)NC(CH2)NCH(CH3)CH3* + H*": 1, "others": 3}, "formation_energy_eV": {"reaction": "8 CH4(g) + 2 NH3(g) → CH3CH(CH2)NC(CH3)NCH(CH3)CH3* + 11 H2(g)", "rev-vdW-DF2": 5.74, "r²SCAN+rVV10": 6.35, "optB88-vdW": 5.7, "RPBE": 9.85, "range": "4.15 eV, 60% of their mean size (0.65 eV without RPBE)", "signs": "agree"}, "in_rev-vdW-DF2": {"bonded": "C to 2 Co; N to 2 Co (×2); C to 1 Co", "bonds_to_the_slab_Å": {"C1–Co(s)": [2.08, 2.16], "N10–Co(s)": [2.02, 2.04], "C11–Co(s)": [2.07], "N16–Co(s)": [1.97, 2.02]}, "own_bonds_Å": {"C1–H2": 1.14, "C1–C4": 1.54, "C4–C6": 1.53, "C4–N10": 1.5, "N10–C11": 1.39, "C11–C12": 1.51, "C11–N16": 1.42, "N16–C17": 1.51, "C17–C19": 1.53, "C17–C23": 1.52}, "bader_charge_e": -0.97, "bader_charges_e": {"C1": -0.34, "C4": 0.32, "C6": 0.02, "N10": -1.03, "C11": 0.65, "C12": 0.02, "N16": -1.02, "C17": 0.31, "C19": 0.01, "C23": 0.02}, "work_function_eV": {"clean": 5.22, "with_it": 4.1}, "d_band_centre_of_the_bonded_atoms_when_clean_eV": -1.39, "moment_of_the_cell_μB": {"clean": 165.6, "with_it": 164.38}, "largest_move_of_a_slab_atom_Å": 0.16, "wavenumbers_cm-1": "75 80 92 103 127 171 188 206 210 216 236 250 260 271 278 323 345 389 408 436 454 505 528 589 605 651 764 794 849 886 893 922 931 960 974 997 1014 1067 1090 1105 1115 1140 1184 1194 1254 1259 1260 1283 1335 1341 1343 1345 1352 1362 1413 1421 1426 1431 1435 1442 1443 1455 2521 2734 2891 2927 2928 2936 2938 2942 2993 3004 3007 3008 3014 3019 3021 3043", "poses_and_their_eV_above_it_on_the_structures_mesh": [["C to 2 Co; N to 2 Co (×2); C to 1 Co", 0.0], ["C to 2 Co; H to 1 Co; N to 2 Co (×2); C to 1 Co", 0.02], ["C to 2 Co; H to 1 Co; N to 2 Co (×2); C to 1 Co", 0.07], ["C to 2 Co; N to 2 Co (×2); C to 1 Co", 0.07]], "structure_Å": "C1 0.00 0.00 1.73; H2 -0.79 -0.81 1.89; H3 0.89 -0.41 2.24; C4 -0.47 1.25 2.51; H5 0.43 1.81 2.79; C6 -1.23 0.83 3.77; H7 -2.16 0.30 3.49; H8 -1.50 1.69 4.40; H9 -0.60 0.15 4.37; N10 -1.37 2.11 1.68; C11 -1.51 3.45 2.00; C12 -0.62 4.09 3.05; H13 -0.63 5.18 2.91; H14 -0.96 3.86 4.07; H15 0.42 3.75 2.95; N16 -2.69 4.13 1.61; C17 -3.64 4.62 2.67; H18 -4.53 4.95 2.08; C19 -3.19 5.85 3.47; H20 -2.47 5.60 4.26; H21 -2.75 6.60 2.80; H22 -4.07 6.29 3.95; C23 -4.11 3.48 3.56; H24 -4.48 2.64 2.96; H25 -4.92 3.82 4.22; H26 -3.29 3.11 4.20; Co(s) 0.41 1.05 -0.01; Co(s) -0.90 -1.01 0.04; Co(s) -0.77 3.22 0.09; Co(s) -2.20 1.17 0.08; Co(s) -2.16 5.37 0.11; Co(s) -3.46 3.28 0.01"}, "run_times": ["a search for a fragment's poses with the learned potential PET-MAD (126 atoms): 1,593 s on 16 vCPUs (Intel Xeon).", "relaxations with a learned potential, and not DFT (126 atoms): 44 s on one shared H100.", "rev-vdW-DF2 relaxation of a slab, 5 runs (100 to 126 atoms): 225 to 997 s each on 16 vCPUs (AMD EPYC, Intel Xeon).", "rev-vdW-DF2 single point on a slab, with a search for lower electronic states, 3 runs (100 to 126 atoms): 259 to 348 s each on 16 vCPUs (AMD EPYC).", "r²SCAN+rVV10 single point on a slab, with a search for lower electronic states, 2 runs (100 to 126 atoms): 455 to 654 s each on 16 vCPUs (AMD EPYC).", "optB88-vdW single point on a slab, with a search for lower electronic states, 2 runs (100 to 126 atoms): 285 to 363 s each on 16 vCPUs (AMD EPYC).", "RPBE single point on a slab, with a search for lower electronic states, 2 runs (100 to 126 atoms): 281 to 289 s each on 16 vCPUs (AMD EPYC).", "rev-vdW-DF2 force constants of an adsorbate by finite differences in the DFT code, 5 runs (126 atoms): 2,036 to 6,847 s each on 16 vCPUs (AMD EPYC, Intel Xeon)."]}